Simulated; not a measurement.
{"formula": "KLiU2S5", "space_group": "I4/mcm", "property": "effective masses", "method": {"name": "r²SCAN without spin–orbit coupling or phonons, as the bare bands' conductivity masses, averaged over each edge's carriers at 300 K", "program": "The DFT code and BoltzTraP2 26.3.1"}, "notes": ["A carrier's mass is the harmonic mean over directions.", "The distance to the next band is the least at one k-point, among the states within 0.1 eV of the edge.", "The masses are averaged over magnetic domains.", "The moments are held in their order, which a real crystal may have lost at 300 K. Another order, even of nearly the same energy, can halve or double a heavy mass.", "In reality an actinide's 5f bands are much changed by spin–orbit coupling and by correlation, which are left out, so the figures for any edge that is made of them are only a rough guide.", "The remaining notes are on the crystal's structure and ground state.", "A partly filled 5f shell has several states in r²SCAN, and a calculation can end in one that is up to 0.1 eV per atom above the lowest, with another gap and another ranking of the magnetic orders.", "The ground state's moments on uranium are the spins alone, without the orbital moments that spin–orbit coupling brings. The real moments on uranium, and their order, may be quite different, or they may vanish.", "r²SCAN puts the filled 5f levels of uranium too high and the empty ones too low, so the real gap may be much wider than r²SCAN's.", "With spin–orbit coupling a gap in r²SCAN is usually too narrow, so it needn't be nearer the real one than the gap without.", "r²SCAN can choose the wrong magnetic order, or give one to a crystal that really has none."], "caution": "Some of these results are doubtful; see the notes after them.", "values": {"electron_mass_mₑ": 9.7, "electron_masses_by_direction_mₑ": {"in the ab plane": 6.9, "along c": 49}, "electron_density_of_states_mass_mₑ": 5.5, "effective_density_of_conduction_states_at_300_K_per_cm3": 3.2e+20, "distance_to_the_next_conduction_band_of_its_spin_eV": 0.02, "hole_mass_mₑ": 7.0, "hole_masses_by_direction_mₑ": {"in the ab plane": 5.4, "along c": 18}, "hole_density_of_states_mass_mₑ": 4.4, "effective_density_of_valence_states_at_300_K_per_cm3": 2.3e+20, "distance_to_the_next_valence_band_of_its_spin_eV": 0.09}, "structure": {"cell": {"a": 7.666, "c": 13.924}, "sites": [["K", "4a", 0, 0, 0.25], ["Li", "4b", 0, 0.5, 0.25], ["U", "8h", 0.1638, 0.6638, 0], ["S", "4c", 0, 0, 0], ["S", "16l", 0.1444, 0.6444, 0.3775]], "relaxed_in": "r²SCAN", "starting_structure": "a calculated one from the Alexandria database"}, "ground_state": {"method": "r²SCAN", "program": "dft", "energy_above_hull_meV_per_atom": 6, "magnetic_order": "antiferromagnetic"}, "notes_on_the_results": {"notes": ["HSE06 puts a band edge in another valley, so the masses may differ from these.", "The gap of these bands, 0.65 eV, is well under HSE06's, 1.85, so their edges may be other states than the real ones, or have other shapes.", "The magnetic cell is twice as large as the crystal's primitive cell. That folds the bands, so the next band can be the same one, brought from another wavevector.", "The remaining notes are on the crystal's structure and ground state.", "The ground state's band edges weren't searched for again with spin–orbit coupling, so its gap with that may be too wide."], "on_the_method": {"known_error": "We have no test on magnets or on bands as narrow as its electrons' and holes', whose masses depend strongly on the functional, and whose real carriers often hop as small polarons."}}, "run_times": {"this_property": ["r²SCAN single point with band energies, 6 runs (36 atoms, 63 k-points, spin-polarised): from 45 s (bands at 22 k-points) to 4.0 min (bands at 160 k-points) on 16 vCPUs, summing to 16 min.", "BoltzTraP2, band interpolation and Boltzmann transport (36 atoms, 38 bands, 129 irreducible k-points): 6 s on 4 vCPUs (AMD EPYC).", "Together these used 4.2 vCPU-hours."]}}